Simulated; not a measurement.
{"formula": "TaCoSi", "space_group": "P2_1/m", "property": "plasma frequency and Fermi velocity", "method": {"name": "r²SCAN", "program": "The DFT code and BoltzTraP2 26.3.1", "known_error": "In our tests on 28 metals, its plasma frequencies missed the measured ones by 13% in the median and were mostly too high, most of all in the magnets Fe and FeSn, at 1.7 and 2.6 times the measured."}, "notes": ["BoltzTraP2 interpolated the bands from 1768 irreducible k-points. The sums over the Fermi surface are at 300 K, without spin–orbit coupling. The plasma frequency is Drude's, unscreened. All electrons are taken to have one mean free path λ, which isn't calculated. Correlations that make electrons heavier are left out.", "The remaining notes are on the crystal's structure and ground state.", "r²SCAN puts the magnetic metals Cr, Fe and Co too low in energy beside many of their compounds, so one that has been made can seem unstable, most of all where that element is among its competing phases."], "caution": "The crystal's structure or ground state is in some doubt; see the notes after the results.", "values": {"plasma_frequency_eV": 1.63, "rms_fermi_velocity_1e5_m_per_s": 2.05, "resistivity_times_mean_free_path_1e-16_ohm_m2": 41.4, "lowest_plasma_frequency_eV": 1.09, "highest_plasma_frequency_eV": 2.3, "resistivity_times_mean_free_path_along_best_axis_1e-16_ohm_m2": 22.7, "resistivity_times_mean_free_path_along_worst_axis_1e-16_ohm_m2": 74.3}, "structure": {"cell": {"a": 6.14, "b": 3.646, "c": 10.516, "beta": 90.08}, "sites": [["Ta", "2e", 0.0146, 0.25, 0.2044], ["Ta", "2e", 0.5202, 0.25, 0.1209], ["Ta", "2e", 0.6534, 0.25, 0.4252], ["Co", "2e", 0.0091, 0.25, 0.5911], ["Co", "2e", 0.1417, 0.25, 0.9577], ["Co", "2e", 0.6448, 0.25, 0.7065], ["Si", "2e", 0.2251, 0.25, 0.4124], ["Si", "2e", 0.276, 0.25, 0.7479], ["Si", "2e", 0.7716, 0.25, 0.9218]], "relaxed_in": "r²SCAN", "starting_structure": "a calculated one from the Alexandria database"}, "ground_state": {"method": "r²SCAN", "program": "dft", "energy_above_hull_meV_per_atom": 43, "magnetic_order": "none"}, "notes_on_the_results": {"notes": ["The plasma frequency is 2.30 eV along b, 1.22 at 2° from [10−1] and 1.09 at 27° from [101], with a root mean square of 1.63. On their own k-mesh, these sums have 0.32 states per eV and atom at the Fermi level.", "The resistivity times λ is 22.7 × 10⁻¹⁶ Ω m² along b, 66.1 at 10° from [10−1] and 74.3 at 19° from [101], with a harmonic mean of 41.4.", "The remaining notes are on the crystal's structure and ground state.", "The crystal lies 43 meV per atom above another structure of this formula, one from the Materials Project in space group Pnma."]}, "run_times": {"this_property": ["r²SCAN single point with band energies, 8 runs (18 atoms, 192 k-points): from 13 s (bands at 248 k-points) to 69 s (bands at 320 k-points) on 16 vCPUs, summing to 5.7 min.", "BoltzTraP2, band interpolation and Boltzmann transport, 4 runs (18 atoms, 9 bands): from 3 s (95 irreducible k-points) to 17 s (1,768 irreducible k-points) on 4 vCPUs (AMD EPYC), summing to 28 s.", "Together these used 92 vCPU-minutes."]}}